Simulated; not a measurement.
{"formula": "C8H20N2O10", "space_group": "P2_1/c", "property": "band gap", "method": {"name": "HSE06, without phonons or spin–orbit coupling, but for the values that name the coupling", "program": "dft", "known_error": "In our tests on crystals of molecules or rare-gas atoms, HSE06's gap was 2 to 4.6 eV narrower than our G₀W₀'s and 3.8 narrower than one measured band gap, though 0.3 above one edge of absorption."}, "notes": ["Coordinates of k are in the reciprocal axes of the conventional cell."], "values": {"band_gap_eV": 5.58, "gap_type": "direct", "valence_top_at": "zone-boundary point k = (0.5, 0, 0)", "conduction_bottom_at": "zone-boundary point k = (0.5, 0, 0)", "least_direct_gap_eV": 5.58, "band_gap_with_spin_orbit_eV": 5.58}, "structure": {"cell": {"a": 4.843, "b": 11.035, "c": 12.811, "beta": 106.8}, "sites": [["C", "4e", 0.0166, 0.152, 0.3956], ["C", "4e", 0.0951, 0.5268, 0.4663], ["C", "4e", 0.3956, 0.1719, 0.729], ["C", "4e", 0.4674, 0.7117, 0.8568], ["H", "4e", 0.0194, 0.1277, 0.3132], ["H", "4e", 0.0522, 0.2496, 0.4073], ["H", "4e", 0.1902, 0.102, 0.4531], ["H", "4e", 0.162, 0.182, 0.6974], ["H", "4e", 0.2649, 0.6347, 0.0197], ["H", "4e", 0.3426, 0.017, 0.8094], ["H", "4e", 0.318, 0.5352, 0.6975], ["H", "4e", 0.4238, 0.6479, 0.4492], ["H", "4e", 0.4169, 0.5108, 0.1913], ["H", "4e", 0.4733, 0.2295, 0.801], ["O", "4e", 0.051, 0.0076, 0.87], ["O", "4e", 0.2588, 0.6183, 0.0941], ["O", "4e", 0.2843, 0.6022, 0.5159], ["O", "4e", 0.3033, 0.6444, 0.8875], ["O", "4e", 0.4585, 0.1798, 0.1079], ["N", "4e", 0.4656, 0.0448, 0.7597]], "relaxed_in": "r²SCAN+rVV10", "starting_structure": "a measured one from the Crystallography Open Database"}, "ground_state": {"method": "r²SCAN+rVV10", "program": "dft", "energy_above_hull_meV_per_atom": 130, "band_gap_eV": 4.24, "magnetic_order": "none"}, "notes_on_the_results": {"notes": ["Spin–orbit coupling doesn't change the gap in r²SCAN on this structure, and so is taken not to change HSE06's.", "The remaining notes are on the crystal's structure and ground state.", "Its volume ends 7% smaller than in the measured structure from which it began. The calculation leaves out thermal and zero-point expansion."]}, "run_times": {"this_property": ["HSE06 single point with band energies (80 atoms, 8 k-points, bands at 6 k-points): 41 s on 32 vCPUs (Intel Xeon).", "r²SCAN single point, 2 runs (80 atoms): 19 s (20 k-points) and 25 s (72 k-points) on 16 vCPUs (Intel Xeon).", "r²SCAN single point with band energies, 2 runs (80 atoms, 20 k-points): 19 s (bands at 55 k-points) and 21 s (bands at 32 k-points) on 16 vCPUs.", "r²SCAN+SOC single point with band energies (80 atoms, 20 k-points, with a search for the band edges over many further k-points): 85 s on 16 vCPUs (Intel Xeon).", "Together these used 67 vCPU-minutes.", "Of these, the runs added for a study of the band edges with spin–orbit coupling (methods run: r²SCAN, r²SCAN+SOC) used 45 vCPU-minutes.", "A calculation may also rest on runs that weren't added for it."]}}